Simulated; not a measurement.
{"formula": "C10H9NO", "space_group": "P2_1", "property": "Bader charges", "method": {"name": "r²SCAN+rVV10, with Bader's analysis of the density", "program": "our DFT code", "known_error": "In our tests on over 100 crystals, our DFT code's and VASP's mean charges of an element differed by 0.01 e in the median, and by about 0.3 e at most, in perchlorates, where our DFT code's match a calculation with all the electrons."}, "notes": ["Sites are numbered by element in the order of the structure's list, and are given only where an element's atoms differ by 0.05 e or more.", "A Bader charge is not an oxidation state: in a salt it's usually smaller, and in an alloy it also counts how the atoms share the space.", "Our own script averages the atoms' charges, and gives any maximum of the density on a bond between two like atoms of a non-metal or metalloid to those atoms.", "The remaining notes are on the crystal's structure and ground state.", "In a crystal of molecules, the gap in r²SCAN+rVV10 was typically 35 to 45% narrower than by G₀W₀ in our tests."], "structure": {"cell": {"a": 7.089, "b": 5.411, "c": 10.179, "beta": 99.35}, "sites": [["C", "2a", 0.146, 0.0155, 0.3722], ["C", "2a", 0.1756, 0.0151, 0.5104], ["C", "2a", 0.2084, 0.8177, 0.3033], ["C", "2a", 0.2221, 0.2042, 0.0208], ["C", "2a", 0.2492, 0.0319, 0.8022], ["C", "2a", 0.2705, 0.8171, 0.5809], ["C", "2a", 0.2973, 0, 0.9529], ["C", "2a", 0.3013, 0.619, 0.3728], ["C", "2a", 0.3074, 0.8097, 0.7288], ["C", "2a", 0.3336, 0.6194, 0.5108], ["H", "2a", 0.0753, 0.1702, 0.3174], ["H", "2a", 0.095, 0.059, 0.7731], ["H", "2a", 0.1244, 0.1696, 0.5624], ["H", "2a", 0.1831, 0.8155, 0.1956], ["H", "2a", 0.2361, 0.8273, 0.9828], ["H", "2a", 0.3167, 0.1987, 0.77], ["H", "2a", 0.3462, 0.4638, 0.3182], ["H", "2a", 0.4085, 0.4682, 0.5664], ["H", "2a", 0.4517, 0.9923, 0.9865], ["O", "2a", 0.3815, 0.6299, 0.789], ["N", "2a", 0.1621, 0.3699, 0.0725]], "relaxed_in": "r²SCAN+rVV10", "starting_structure": "a measured one from the Crystallography Open Database"}, "values": {"mean_charges_e": {"C": 0.18, "H": 0.08, "O": -1.19, "N": -1.33}, "charges_of_unlike_sites_e": {"C1": -0.03, "C2": -0.05, "C3": -0.04, "C4": 0.96, "C5": -0.03, "C6": -0.04, "C7": 0.11, "C8": -0.04, "C9": 1.01, "C10": -0.04}, "mean_basin_volumes_Å3": {"C": 9.7, "H": 5.9, "O": 18.3, "N": 22.5}}, "ground_state": {"method": "r²SCAN+rVV10", "program": "our DFT code", "energy_above_hull_meV_per_atom": 208, "magnetic_order": "none"}, "notes_on_the_results": {"notes": ["The remaining notes are on the crystal's structure and ground state.", "Its volume ends 9% smaller than in the measured structure from which it began. The calculation leaves out thermal and zero-point expansion."]}, "run_times": {"this_property": ["Our DFT code, r²SCAN+rVV10 single point with Bader charges (42 atoms, 120 k-points): 41 s on 16 vCPUs (Intel Xeon)."]}}